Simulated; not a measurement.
{"formula": "Ba3Bi2TeO9", "space_group": "P-3c1", "property": "the gap in a hybrid made for molecules, with unscreened exchange at long range", "method": {"name": "a long-range corrected hybrid, starting from the crystal as relaxed in r²SCAN", "program": "dft", "settings": {"hybrid": "LC-wPBE"}, "run_in": "LC-ωPBE", "as_run": ["The DFT code calculated the crystal as relaxed in r²SCAN, with no atom moved, in LC-ωPBE, which has no exact exchange at short range and 100% at long range, on PBE."], "in_general": "CAM-B3LYP (Yanai et al., 2004) and LC-ωPBE (Vydrov and Scuseria, 2006) lack a crystal's screening. Spin–orbit coupling and zero-point motion are left out. Allowing for those, in our tests CAM-B3LYP's gaps were 1 to 3 eV too wide in semiconductors and main-group oxides, and LC-ωPBE's 4 to 5, reaching 5 and 7 with partly filled d shells. CAM-B3LYP was within about 1 eV in alkali halides and alkaline-earth fluorides. The DFT code gives the levels and the moments. Our own scripts find the band edges, taking levels between the k-mesh's points from a like hybrid of shorter range.", "caveats": ["Spin–orbit coupling, which is left out, may narrow this gap. In our tests on 266 insulators with bismuth, pooled over methods from PBE and r²SCAN to hybrids and G₀W₀, it took 0.45 eV off the gap in the median, and up to 1.7."]}, "notes": ["The DFT code calculated the crystal as relaxed in r²SCAN, with no atom moved, in LC-ωPBE, which has no exact exchange at short range and 100% at long range, on PBE."], "structure": {"cell": {"a": 6.212, "c": 14.819}, "sites": [["Ba", "2a", 0, 0, 0.25], ["Ba", "4d", "1/3", "2/3", 0.081], ["Bi", "4d", "1/3", "2/3", 0.3324], ["Te", "2b", 0, 0, 0], ["O", "6f", 0.4459, 0, 0.25], ["O", "12g", 0.0759, 0.2857, 0.9248]], "relaxed_in": "r²SCAN", "starting_structure": "a measured one from the Crystallography Open Database"}, "values": {"band_gap_by_LC-ωPBE_in_eV": 7.75}, "notes_on_the_results": {"notes": ["Band gap (LC-ωPBE): 7.75 eV, indirect, from a point near k = (0.01, 0.25, 0.11) to Γ. At their nearest, the two edges' k-points lie 0.30 Å⁻¹ apart. The least direct gap is 7.89 eV, at Γ. Spin–orbit coupling, which is left out, may narrow this gap. In our tests on 266 insulators with bismuth, pooled over methods from PBE and r²SCAN to hybrids and G₀W₀, it took 0.45 eV off the gap in the median, and up to 1.7. r²SCAN's own gap is 2.61 eV, and its least direct gap is 2.74 eV. Here k is in the reciprocal axes of the conventional cell."]}, "run_times": {"this_calculation": ["LC-ωPBE single point (30 atoms, 36 k-points): 8.1 min on 16 vCPUs (Intel Xeon).", "The DFT code, double-range-separated hybrid single point with band energies (30 atoms, 36 k-points, bands at 6 k-points): 4.5 min on 16 vCPUs (AMD EPYC).", "Together these used 3.4 vCPU-hours."]}}